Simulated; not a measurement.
{"formula": "Cs3Ba(AsO4)2", "space_group": "C2/m", "property": "electric field gradients and quadrupole couplings", "method": {"name": "r²SCAN", "program": "dft", "known_error": "In our tests on 74 crystals, none a known magnet or with a U, 83 quadrupole couplings lay typically 10% from the measured ones, but small ones can be far off, and in four salts with nearly degenerate d orbitals Fe's Mössbauer splittings were mostly 1.6 to 3 times too large."}, "notes": ["The gradients are for atoms at rest. Vzz is the tensor's principal value of largest size. A coupling is the size of eQVzz/h, for the isotope's tabulated quadrupole moment Q (Stone, IAEA, INDC(NDS)-0833, 2021). A site's number counts its element's sites in the structure's order.", "The gradients are those of the magnetic state, whose order, uneven filling of the orbitals or slight distortion can give a site a gradient or an asymmetry that the structure's symmetry forbids. Where it makes a site's atoms differ, the largest is given. An NQR line leaves out the hyperfine field of that order, which would split it.", "The remaining notes are on the crystal's structure and ground state.", "Where the moments lie on non-metals, the gap in r²SCAN can be far narrower than a hybrid functional's.", "r²SCAN can choose the wrong magnetic order, or give one to a crystal that really has none."], "caution": "The crystal's structure or ground state is in some doubt; see the notes after the results.", "values": {"sites": {"Cs1": {"Vzz_1e21_V_per_m2": 10.9, "asymmetry": 0.61, "isotope": "133Cs", "quadrupole_coupling_size_MHz": 0.9, "highest_NQR_line_MHz": 0.185}, "Cs2": {"Vzz_1e21_V_per_m2": 6.86, "asymmetry": 0.24, "isotope": "133Cs", "quadrupole_coupling_size_MHz": 0.569, "highest_NQR_line_MHz": 0.121}, "Ba": {"Vzz_1e21_V_per_m2": 2.18, "asymmetry": 0.46, "isotope": "137Ba", "quadrupole_coupling_size_MHz": 12.4, "highest_NQR_line_MHz": 6.42}, "As": {"Vzz_1e21_V_per_m2": 3.02, "asymmetry": 0.06, "Vzz_axis": "towards a neighbouring O", "isotope": "75As", "quadrupole_coupling_size_MHz": 22.7, "highest_NQR_line_MHz": 11.4}, "O1": {"Vzz_1e21_V_per_m2": 12.2, "asymmetry": 0.23, "isotope": "17O", "quadrupole_coupling_size_MHz": 7.52, "highest_NQR_line_MHz": 2.23}, "O2": {"Vzz_1e21_V_per_m2": -13.2, "asymmetry": 0.46, "isotope": "17O", "quadrupole_coupling_size_MHz": 8.15, "highest_NQR_line_MHz": 2.35}, "O3": {"Vzz_1e21_V_per_m2": 12.3, "asymmetry": 0.03, "isotope": "17O", "quadrupole_coupling_size_MHz": 7.59, "highest_NQR_line_MHz": 2.28}}}, "structure": {"cell": {"a": 11.137, "b": 6.405, "c": 8.202, "beta": 98.84}, "sites": [["Cs", "2a", 0, 0, 0], ["Cs", "4i", 0.3226, 0, 0.3038], ["Ba", "2c", 0, 0, 0.5], ["As", "4i", 0.3569, 0, 0.7611], ["O", "4i", 0.2034, 0, 0.7229], ["O", "4i", 0.394, 0, 0.9731], ["O", "8j", 0.0872, 0.2842, 0.319]], "relaxed_in": "r²SCAN", "starting_structure": "a calculated one from the Alexandria database"}, "ground_state": {"method": "r²SCAN", "program": "dft", "energy_above_hull_meV_per_atom": 61, "magnetic_order": "ferromagnetic", "kind_of_order_is_decided_in_this_method": false}, "notes_on_the_results": {"notes": ["By Löwdin's projections, As's p orbital along the axis of Vzz holds 0.68 electrons, and the two across it 0.68 each on average. These counts move charge from anions to cations, so they compare only between sites with like neighbours, and to about 0.03 electron. In our tests an imbalance of under 0.2 electron followed the gradient poorly.", "The remaining notes are on the crystal's structure and ground state.", "The crystal's relaxation began in space group P-3m1 with 14 atoms in the primitive cell, and didn't keep that symmetry.", "The magnetic order is undecided, since the lowest states are too close to rank with confidence.", "The gap depends on the order: in r²SCAN and on the same k-points, another state, with opposed spins and no net moment, has a gap that is 0.08 eV wider."]}, "run_times": {"this_property": ["r²SCAN single point with electric field gradients (28 atoms, 72 k-points, spin-polarised): 90 s on 16 vCPUs (Intel Xeon).", "r²SCAN single point (28 atoms, 72 k-points, spin-polarised): 2.0 min on 16 vCPUs (Intel Xeon).", "Together these used 55 vCPU-minutes."]}}